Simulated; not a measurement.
{"formula": "ZnSiAs1.781P0.219", "space_group": "I-42d", "property": "random alloy", "of": {"alloy": "ZnSi(As1-xPx)2", "x": 0.109}, "method": {"name": "r²SCAN on a special quasirandom cell of 128 atoms, at 0 K and without the entropy of mixing; the gap is HSE06's without spin–orbit coupling, self-consistent on one k-point, plus what a dense mesh adds in the end members, and with degenerate band edges averaged", "program": "The DFT code, and icet 4.0 for the arrangement", "known_error": "In our tests on 14 alloys of tetrahedral semiconductors, the gap (with spin–orbit coupling, where that was calculated) was on average 0.2 eV narrower than the measured one (mostly at low temperature); outside the nitrides the bowing was on average 0.1 eV off, and usually too small; and six alloys' interaction parameters lay on average 0.03 eV from those fitted to phase diagrams, usually above."}, "notes": ["A point with no name holds a band edge of an end member, and in the alloy may lie on a valley's slope.", "The distances are means over each shared site's 4 nearest atoms.", "The formation energy is relative to hcp Zn, diamond Si, black As (not its usual form) and black P (measured enthalpies usually start from red P or else from white P, which lies higher).", "Coordinates of k are in the reciprocal axes of the conventional cell."], "values": {"band_gap_eV": 1.76, "band_gap_with_spin_orbit_eV": 1.71, "gap_type": "direct", "valence_top_at": "Γ", "conduction_bottom_at": "Γ", "gaps_to_the_conduction_edge_at_other_points_eV": {"near k = (0.07, 0, 1)": 1.94, "zone-boundary point k = (0.5, 0.5, 0)": 2.08}, "bowing_at_this_x_eV": 0.3, "end_members_gaps_in_this_structure_eV": {"ZnSiAs2": 1.77, "ZnSiP2": 1.98}, "mixing_energy_meV_per_atom": 2.6, "interaction_parameter_eV_per_shared_site": 0.054, "formation_energy_eV_per_atom": -0.29, "density_g_per_cm3": 4.58, "volume_Å3_per_atom": 21.17, "volume_above_vegards_law_percent": 0.0, "mean_nearest_neighbour_distances_Å": {"Zn–As": 2.45, "Zn–P": 2.38, "Si–As": 2.36, "Si–P": 2.28}}, "structure": {"cell": {"a": 5.58, "c": 10.878}, "sites": [["Zn", "4a", 0, 0, 0], ["Si", "4b", 0, 0, 0.5], [{"As": 0.891, "P": 0.109}, "8d", 0.2632, 0.25, 0.125]], "relaxed_in": "r²SCAN", "starting_structure": "one between the relaxed ZnSiAs2 and ZnSiP2, both begun in the structure of ZnSiAs2, which is a calculated one from the Materials Project"}, "ground_state": {"method": "r²SCAN", "program": "dft", "energy_above_hull_meV_per_atom": 3}, "notes_on_the_results": {"notes": ["The gap with spin–orbit coupling is HSE06's, less the 0.05 eV that the coupling takes from r²SCAN's gap in this cell.", "The structure is the supercell's average, in ZnSiAs2's symmetry, and the atoms lie up to 0.11 Å from its sites. A learned potential took the relaxation's first steps, and DFT finished it."]}, "run_times": {"this_property": ["r²SCAN single point, 2 runs (8 atoms): 17 s (75 k-points, spin-polarised) and 21 s (245 k-points) on 4 vCPUs (Intel Xeon).", "r²SCAN relaxation (8 atoms, 75 k-points, 5 steps): 6 s on 4 vCPUs (AMD EPYC 9R45).", "r²SCAN single point with band energies, 2 runs (8 atoms, 75 k-points): 6 s (bands at 38 k-points) and 6 s (bands at 21 k-points) on 4 vCPUs.", "The learned potential PET-MAD, first guess at the structure, which DFT may not use (8 atoms): 13 s on 4 vCPUs (AMD EPYC).", "r²SCAN single point, 4 runs (8 atoms): from 7 s (245 k-points) to 14 s (128 k-points) on 4 vCPUs (AMD EPYC), summing to 38 s.", "r²SCAN relaxation (8 atoms, 75 k-points, 4 steps): 7 s on 4 vCPUs (AMD EPYC).", "r²SCAN relaxation (128 atoms, 2×2×2 k-mesh, 4 steps): 2.6 min on 16 vCPUs (AMD EPYC).", "r²SCAN single point with band energies, 4 runs (8 atoms): from 5 s (75 k-points, bands at 11 k-points) to 9 s (75 k-points, bands at 61 k-points) on 4 vCPUs (AMD EPYC), summing to 25 s.", "r²SCAN single point with band energies (128 atoms, 1 k-point, bands at 10 k-points): 2.8 min on 16 vCPUs (AMD EPYC).", "The learned potential PET-MAD, relaxations of the shaken end members, with the choice of their supercell (128 atoms): 89 s on 4 vCPUs (AMD EPYC).", "HSE06 single point with band energies, 4 runs (8 atoms, bands at 4 k-points): from 12 s (75 k-points) to 27 s (5×5×5 k-mesh) on 16 vCPUs (AMD EPYC), summing to 71 s.", "icet and the learned potential PET-MAD, search for a special quasirandom structure, and its relaxation to start DFT from (128 atoms): 43 s on 4 vCPUs (AMD EPYC).", "r²SCAN+SOC single point with band energies, 2 runs (8 atoms, 16 k-points, bands at 4 k-points): 10 to 15 s each on 4 vCPUs (AMD EPYC).", "r²SCAN+SOC single point with band energies (128 atoms, 1 k-point, bands at 1 k-point): 2.7 min on 16 vCPUs (AMD EPYC).", "HSE06 single point with unfolded bands (128 atoms, 1 k-point, bands at 4 k-points): 81 min on 32 vCPUs (AMD EPYC).", "Together these used 46 vCPU-hours.", "Its runs, timed or not, include those on its pure end members."]}}